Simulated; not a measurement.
{"what": "Decomposition of ZrCpCl3 in the gas", "formula": "ZrC5H5Cl3", "abbreviations": {"Cp": "cyclopentadienyl, C5H5"}, "about": "The first step by which one uncharged molecule falls into two, in the gas, which competes with atomic layer deposition. Routes of several steps, chains of radicals, reactions between molecules and those on surfaces weren't searched, and any of them can be far faster. The molecule is a precursor, a co-reactant or a possible by-product of a cycle that deposits a conductor, and may never have been made. Formulas show which atoms are joined, and no multiple bonds.", "method": {"program": "The DFT code, in Gaussian basis sets, with all electrons and scalar relativity (X2C), but for the values that are marked as in plane waves.", "search": "The learned potential OrbMol-v2 searched each species' shapes, conformers and spins. It also ranked the breaking of every bond outside a ring, and the usual eliminations, in which an atom or group moves through a ring of up to six to another that then leaves. It sought the saddles of up to six with low products. DFT followed the loss of each ligand from a metal, and what the potential found likeliest of the rest. Retro-ene steps, those that break two bonds of a ring, and most within one alkyl group weren't searched.", "structures": "The lowest few forms of each low spin, and the saddles, were relaxed in PBE0-D3(BJ), which also gave the harmonic vibrations. That used x2c-TZVPPall on C and H, and the energies' basis on other atoms.", "energies": "Single points on those structures, each with a search for lower electronic states, in x2c-TZVPPall (quadruple zeta from K on) with added diffuse functions, and with no counterpoise correction. Open shells are unrestricted, and so is a singlet where that lowers it. Each species has the spin that is lowest in ωB97M-V, which is the main method, and a saddle has the molecule's. ωB97M(2) is a double hybrid, which can fail badly for a partly filled d shell.", "CCSD(T)": "On restricted Hartree–Fock orbitals, in x2c-TZVPPall, plus MP2's change on going to x2c-QZVPPall with added diffuse functions. Hf to Hg instead have cc-pwCVTZ-PP and cc-pwCVQZ-PP, with core potentials. The valence is correlated, with any shells just under it. It isn't extrapolated to a complete basis.", "plane_waves": "Four functionals that are used on metals' surfaces are shown for comparison, and enter no rate. They are PAW single points on the same structures and spins, with 10 Å or more between periodic images, and cutoffs centred on 510 or 570 eV. RPBE has no dispersion, and optB88-vdW is close kin to rev-vdW-DF2, so their agreement shows little.", "thermal_terms": "An ideal gas of rigid rotors with unscaled harmonic vibrations, in one conformer. The entropy of modes under about 100 cm⁻¹ is damped by Grimme's formula. All the methods share these terms, and the spin–orbit shift.", "charges_and_bond_orders": "Intrinsic charges come from the DFT code's own form of intrinsic atomic orbitals, and bond orders are Wiberg–Mayer indices in similar orbitals.", "rates": "A channel with a saddle has transition-state theory's rate, with no tunnelling. One without is a rough ceiling, as no path was calculated: the equilibrium constant, times the rate at which its products would rejoin at every collision of hard spheres 5 Å across. That ceiling and kT/h cap every channel. A barrier to rejoining, a change of spin or the need to line up can make the real rate lower by powers of ten. Each is then slowed to 100 Pa of N2 by Lindemann and Hinshelwood's formula, with strong collisions and harmonic states. They're forward rates alone, and an error of 10 kJ/mol changes one 8-fold at 300 °C. The shared entropies' error can be tenfold too, and isn't in the spread."}, "check_against_measurements": "On 30 measured transition metals' bond enthalpies (nearly all to F, Cl or methyl, and none of them to Zr or Hf), ωB97M-V is off by a mean of 18 kJ/mol (4.8%), and passes the marks that were set beforehand. Those had too few cases like this molecule's fastest channel to check it. Against 5 measured rates of silanes' and aluminium alkyls' eliminations at high pressure, the rates were off by a mean factor of 18.1 in ωB97M-V, 19.8 in PBE0-D3(BJ) and 86.0 in r²SCAN-D4. As free-energy barriers, in ωB97M-V, 8 differences between them of over 0.2 eV (0.68 on average) were 29% off, and 100% had the right sign. So ωB97M-V missed our pass mark (tenfold, with differences under 50% off and 85% right in sign). No transition metal's rate was checked, nor the slowing at low pressure.", "searched": {"starts_of_the_molecule": 28, "channels_ranked_by_the_learned_potential": 7, "saddles_sought": 0, "saddles_that_it_found": 0}, "channels": [{"reaction": "ZrCpCl3 → ZrCl3 + Cp", "how": "a ligand leaves the metal", "products_less_the_molecule": {"enthalpy_at_298_K_kJ_per_mol": {"ωB97M-V": 414.0, "PBE0-D3(BJ)": 408.2, "r²SCAN-D4": 395.3, "ωB97M(2)": 425.6, "CCSD(T)": 421.2}, "agreement": "They agree on its sign, and span 30 kJ/mol, or 7% of ωB97M-V's.", "the_same_in_plane_waves": {"rev-vdW-DF2": 403.4, "r²SCAN+rVV10": 402.4, "optB88-vdW": 398.4, "RPBE": 340.9}, "spin–orbit_shift_within_those_kJ_per_mol (self-consistent two-component PBE0's)": -0.2, "PBE0-D3(BJ)_entropy_at_298_K_and_1_bar_J_per_mol_K": 185}, "ceiling_on_the_forward_rate_at_300_°C": {"log10_per_s_in_100_Pa_of_N2": {"ωB97M-V": -18.4, "PBE0-D3(BJ)": -17.9, "r²SCAN-D4": -16.7, "ωB97M(2)": -19.5, "CCSD(T)": -19.1}, "in_ωB97M-V": {"at_high_pressure": {"log10_per_s": -18.4, "Arrhenius_energy_kJ_per_mol": 410, "log10_of_the_prefactor_per_s": 18.9}, "log10_of_the_share_of_10_Pa_of_this_reactant_that_this_step_alone_would_split_at_equilibrium": -12.1}}}, {"reaction": "ZrCpCl3 → ZrCpCl2 + Cl", "how": "a ligand leaves the metal", "products_less_the_molecule": {"enthalpy_at_298_K_kJ_per_mol": {"ωB97M-V": 457.5, "PBE0-D3(BJ)": 455.6, "r²SCAN-D4": 462.3, "ωB97M(2)": 459.0, "CCSD(T)": 453.9}, "agreement": "They agree on its sign, and span 8 kJ/mol, or 2% of ωB97M-V's.", "the_same_in_plane_waves": {"rev-vdW-DF2": 465.4, "r²SCAN+rVV10": 463.9, "optB88-vdW": 463.1, "RPBE": 428.8}, "spin–orbit_shift_within_those_kJ_per_mol (self-consistent two-component PBE0's)": -3.7, "PBE0-D3(BJ)_entropy_at_298_K_and_1_bar_J_per_mol_K": 130}, "ceiling_on_the_forward_rate_at_300_°C": {"log10_per_s_in_100_Pa_of_N2": {"ωB97M-V": -25.2, "PBE0-D3(BJ)": -25.0, "r²SCAN-D4": -25.6, "ωB97M(2)": -25.3, "CCSD(T)": -24.8}, "in_ωB97M-V": {"at_high_pressure": {"log10_per_s": -25.2, "Arrhenius_energy_kJ_per_mol": 455, "log10_of_the_prefactor_per_s": 16.3}, "log10_of_the_share_of_10_Pa_of_this_reactant_that_this_step_alone_would_split_at_equilibrium": -15.5}}}], "these_channels_together": {"conditions": "10 Pa of the vapour in 100 Pa of N2. In ωB97M-V at 300 °C the fastest is ZrCpCl3 → ZrCl3 + Cp, which has only a ceiling. It's for single molecules, with no oligomer counted.", "fastest_of_them_at_300_°C": "the same in every method", "log10_of_the_ceiling_on_the_forward_rate_per_s": {"100 °C": {"ωB97M-V": -38.5, "PBE0-D3(BJ)": -37.7, "r²SCAN-D4": -35.9, "ωB97M(2)": -40.1, "CCSD(T)": -39.5}, "200 °C": {"ωB97M-V": -26.3, "PBE0-D3(BJ)": -25.7, "r²SCAN-D4": -24.3, "ωB97M(2)": -27.6, "CCSD(T)": -27.1}, "300 °C": {"ωB97M-V": -18.4, "PBE0-D3(BJ)": -17.9, "r²SCAN-D4": -16.7, "ωB97M(2)": -19.5, "CCSD(T)": -19.1}, "400 °C": {"ωB97M-V": -12.9, "PBE0-D3(BJ)": -12.4, "r²SCAN-D4": -11.4, "ωB97M(2)": -13.8, "CCSD(T)": -13.4}}, "spread_across_methods_in_powers_of_ten": {"100 °C": 4.3, "200 °C": 3.4, "300 °C": 2.8, "400 °C": 2.4}, "°C_at_which_the_ceiling_on_the_forward_rate_reaches_0.01_per_s": {"ωB97M-V": 755, "PBE0-D3(BJ)": 740, "r²SCAN-D4": 705, "ωB97M(2)": 785, "CCSD(T)": 775}, "°C_at_which_ZrCpCl3 → ZrCl3 + Cp_alone_would_split_1%_of_10_Pa_of_its_reactant_at_equilibrium": {"ωB97M-V": "over 800", "PBE0-D3(BJ)": "over 800", "r²SCAN-D4": "over 800", "ωB97M(2)": "over 800", "CCSD(T)": "over 800"}}, "species": [{"species": "ZrCpCl3", "spin_in_ωB97M-V": "singlet", "in_PBE0-D3(BJ)": {"ligands": [{"ligand": "Cp", "count": 1, "distances_Å": {"Zr–C": [2.486, 2.49, 2.491, 2.494, 2.495]}, "summed_bond_order": 1.31, "intrinsic_charge_e": -0.18}, {"ligand": "Cl", "count": 3, "distances_Å": {"Zr–Cl": [2.355]}, "summed_bond_order": 0.98, "intrinsic_charge_e": -0.36}], "centre's_charge_e": {"intrinsic": 1.26, "Bader": 2.28}, "dipole_moment_D": 4.11, "highest_filled_level_eV": -7.99, "orbital_gap_eV": 5.93, "zero_point_energy_kJ_per_mol": 232.5, "entropy_at_298_K_J_per_mol_K": 442, "atoms_Å": "Zr 0.000 0.000 0.000; C 1.836 1.672 -0.107; H 2.303 1.947 0.827; C 0.706 2.293 -0.684; H 0.161 3.125 -0.268; C 0.387 1.600 -1.868; H -0.447 1.805 -2.521; C 1.329 0.558 -2.032; H 1.333 -0.167 -2.832; C 2.226 0.607 -0.948; H 3.043 -0.074 -0.767; Cl 1.201 -1.593 1.251; Cl -1.375 1.127 1.544; Cl -1.450 -1.217 -1.399"}}, {"species": "ZrCl3", "spin_in_ωB97M-V": "doublet", "spins_relaxed_in_DFT": ["doublet"], "in_PBE0-D3(BJ)": {"ligands": [{"ligand": "Cl", "count": 3, "distances_Å": {"Zr–Cl": [2.327]}, "summed_bond_order": 1.03, "intrinsic_charge_e": -0.36}], "centre's_charge_e": {"intrinsic": 1.07, "Bader": 1.92}, "atoms_Å": "Zr 0.000 0.000 0.000; Cl 1.784 0.899 -1.193; Cl 0.203 -2.089 1.005; Cl -1.992 1.188 0.179"}}, {"species": "Cp", "spin_in_ωB97M-V": "doublet", "in_PBE0-D3(BJ)": {"bond_lengths_Å": {"C–H": [1.08], "C–C": [1.36, 1.37, 1.42, 1.44, 1.47]}, "atoms_Å": "C 0.000 0.000 0.000; H 0.212 0.166 -1.048; C 0.111 0.969 1.029; H 0.420 1.994 0.902; C -0.247 0.355 2.200; H -0.275 0.806 3.182; C -0.596 -1.044 1.906; H -0.916 -1.769 2.640; C -0.442 -1.245 0.572; H -0.614 -2.160 0.027"}}, {"species": "ZrCpCl2", "spin_in_ωB97M-V": "doublet", "spins_relaxed_in_DFT": ["doublet"], "in_PBE0-D3(BJ)": {"ligands": [{"ligand": "Cp", "count": 1, "distances_Å": {"Zr–C": [2.447, 2.456, 2.456, 2.499, 2.499]}, "summed_bond_order": 1.37, "intrinsic_charge_e": -0.26}, {"ligand": "Cl", "count": 2, "distances_Å": {"Zr–Cl": [2.365]}, "summed_bond_order": 0.95, "intrinsic_charge_e": -0.4}], "centre's_charge_e": {"intrinsic": 1.06, "Bader": 1.85}, "atoms_Å": "Zr 0.000 0.000 0.000; C 0.362 -1.808 -1.609; H 0.839 -2.701 -1.235; C -1.029 -1.547 -1.605; H -1.804 -2.221 -1.273; C -1.225 -0.261 -2.162; H -2.174 0.241 -2.276; C 0.032 0.276 -2.483; H 0.214 1.261 -2.886; C 1.023 -0.671 -2.130; H 2.087 -0.558 -2.267; Cl 0.985 -1.224 1.768; Cl -0.832 2.175 0.421"}}, {"species": "Cl", "spin_in_ωB97M-V": "doublet"}], "relaxed_again_in_plane_waves": {"method": "From the same search, relaxed in rev-vdW-DF2 with the spin held, and with vibrations by finite differences. Its entropy is harmonic, at 1 bar, with softer modes raised to 50 cm⁻¹.", "species": [{"species": "ZrCpCl3", "in_rev-vdW-DF2": {"spin": "singlet", "entropy_at_298_K_J_per_mol_K": 441, "wavenumbers_cm⁻¹_(imaginary_as_negative)": "5 96 96 113 116 122 255 278 312 372 379 380 600 601 799 805 811 834 834 896 896 1009 1010 1057 1058 1124 1252 1360 1361 1430 1432 3135 3137 3148 3156 3163"}}]}, "run_times": ["search over shapes, conformers and spins, with the learned potential OrbMol-v2, 4 runs (4 to 14 atoms): 21 to 61 s each on 4 vCPUs (AMD EPYC, Intel Xeon).", "rev-vdW-DF2 relaxations and vibrations in plane waves, in the DFT code (14 atoms): 1,545 s on 8 vCPUs (Intel Xeon).", "single points in four functionals in plane waves, in the DFT code, 6 runs (1 to 14 atoms): 75 to 1,137 s each on 8 vCPUs (AMD EPYC, Intel Xeon).", "PBE0-D3(BJ) relaxations and vibrations, in the DFT code, 2 runs (13 to 14 atoms): 1,325 to 1,627 s each on 8 vCPUs (Intel Xeon).", "single points in four functionals, with PBE0's charges and bond orders, in the DFT code, 2 runs (13 to 14 atoms): 128 to 210 s each on 8 vCPUs (AMD EPYC).", "survey of the ways to fall apart, with the learned potential OrbMol-v2 (14 atoms): 79 s on 4 vCPUs (Intel Xeon).", "PBE0 single points without and with spin–orbit coupling, in the DFT code (14 atoms): 54 s on 8 vCPUs (Intel Xeon).", "CCSD(T) in a triple-zeta basis, and MP2 in a quadruple-zeta one, in the DFT code (14 atoms): 369 s on 16 vCPUs (AMD EPYC).", "PBE0-D3(BJ) relaxations and vibrations, in the DFT code, 3 runs (1 to 10 atoms): 5 to 1,741 s each on 4 vCPUs (AMD EPYC, Intel Xeon).", "single points in four functionals, with PBE0's charges and bond orders, in the DFT code, 3 runs (1 to 10 atoms): 4 to 315 s each on 4 vCPUs (AMD EPYC, Intel Xeon).", "PBE0 single points without and with spin–orbit coupling, in the DFT code, 4 runs (2 to 13 atoms): 3 to 554 s each on 4 vCPUs (AMD EPYC, Intel Xeon).", "CCSD(T) in a triple-zeta basis, and MP2 in a quadruple-zeta one, in the DFT code, 2 runs (4 to 10 atoms): 84 to 90 s each on 8 vCPUs (AMD EPYC).", "CCSD(T) in a triple-zeta basis, and MP2 in a quadruple-zeta one, in the DFT code, in which at least one calculation stopped for want of memory (13 atoms): 158 s on 16 vCPUs (AMD EPYC).", "CCSD(T) in a triple-zeta basis, and MP2 in a quadruple-zeta one, in the DFT code (13 atoms): 797 s on 32 vCPUs (AMD EPYC).", "CCSD(T) in a triple-zeta basis, and MP2 in a quadruple-zeta one, in the DFT code (1 atoms): 3 s on 4 vCPUs (AMD EPYC)."]}